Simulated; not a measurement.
{"formula": "NaLiGa2Si4O12", "space_group": "C2", "property": "relaxed structure and formation energy", "method": {"name": "r²SCAN", "program": "dft", "known_error": "On oxides and halides in our tests, it missed measured formation enthalpies by 0.07 eV per atom and volumes by 1% on average. Its competing phases and elements may have used any of our builds. Put on one zero, their energies agreed within 0.13 meV per atom in nine of ten, but about one magnetic run in fifty ended in another state."}, "notes": ["The hull is built from a list of measured and predicted phases of these elements, in the same method. Most of those were relaxed by a learned potential and then loosely by DFT, which in a few left the potential's cell as it was.", "A label such as Ga1 counts that element's sites, in the structure's order.", "Our list of phases has no other structure of this formula, so none was compared.", "The relaxed crystal is itself among the listed phases, one from the Materials Project.", "The gap in r²SCAN is typically 20 to 30% too narrow, by our tests."], "values": {"formation_energy_eV_per_atom": -2.698, "energy_above_hull_meV_per_atom": 10, "cohesive_energy_eV_per_atom": 5.75, "band_gap_eV": 5.34, "gap_is_direct": false, "least_direct_gap_eV": 5.49, "density_g_per_cm3": 3.81, "volume_Å3_per_atom": 10.31, "magnetic_order": "none", "dimensions_of_bonding": 3, "is_polar": true, "nearest_neighbours_Å": {"Si–O": 1.6, "Ga–O": 1.9, "Li–O": 2.04, "Na–O": 2.33}, "neighbours": {"Na": "8 O (6 at 2.33 to 2.37 and 2 at 2.84 Å) [2 more O at 3.40 Å]", "Li": "6 O (2 at 2.04, 2 at 2.19 and 2 at 2.67 Å) [2 more O at 3.08 Å]", "Ga1 and Ga2": "6 O at 1.90 to 2.09 Å [GaO₆ octahedron, angles 79 to 101°]", "Si1 and Si2": "4 O at 1.60 to 1.64 Å [SiO₄ tetrahedron, angles 105 to 117°]", "O1": "1 Si at 1.64 Å, 2 Ga at 1.99 and 2.09 Å and 1 Li at 2.04 Å", "O2": "1 Si at 1.64 Å, 2 Ga at 1.99 and 2.07 Å and 1 Na at 2.34 Å", "O3": "1 Si at 1.60 Å, 1 Ga at 1.91 Å (Si–O–Ga 142°) and 1 Li at 2.19 Å", "O4": "1 Si at 1.60 Å, 1 Ga at 1.90 Å (Si–O–Ga 143°) and 1 Na at 2.33 Å", "O5": "2 Si at 1.62 and 1.63 Å (140° apart), 1 Li at 2.67 Å and 1 Na at 2.84 Å", "O6": "2 Si at 1.63 and 1.64 Å (141° apart) and 1 Na at 2.37 Å"}, "shortest_distances_of_other_pairs_Å": {"Na–Si": 2.92, "Li–Ga": 2.97, "Li–Si": 3.04, "Si–Si": 3.06, "Ga–Ga": 3.14, "Na–Ga": 3.14, "Ga–Si": 3.15}, "lowest_mixture_of_other_formulas": [{"formula": "NaGaSi2O6", "space_group": "C2/c", "share_of_atoms": 0.5, "formation_energy_eV_per_atom": -2.693, "structure_is_from": "the Materials Project"}, {"formula": "LiGaSiO4", "space_group": "R3", "share_of_atoms": 0.35, "formation_energy_eV_per_atom": -2.597, "structure_is_from": "the Materials Project"}, {"formula": "SiO2", "space_group": "P3_221", "share_of_atoms": 0.15, "formation_energy_eV_per_atom": -3.021, "structure_is_from": "the Materials Project"}], "energy_above_that_mixture_meV_per_atom": 10}, "structure": {"cell": {"a": 9.553, "b": 8.652, "c": 5.275, "beta": 108.91}, "sites": [["Na", "2a", 0, -0.0017, 0], ["Li", "2b", 0, 0.551, 0.5], ["Ga", "2a", 0, 0.3925, 0], ["Ga", "2b", 0, 0.1958, 0.5], ["Si", "4c", 0.2049, 0.7036, 0.0028], ["Si", "4c", 0.2061, 0.8859, 0.5055], ["O", "4c", 0.1123, 0.3777, 0.3892], ["O", "4c", 0.1138, 0.2153, 0.8881], ["O", "4c", 0.1339, 0.5359, 0.9244], ["O", "4c", 0.1403, 0.0562, 0.4415], ["O", "4c", 0.1451, 0.8049, 0.7271], ["O", "4c", 0.1455, 0.787, 0.2262]], "relaxed_in": "r²SCAN", "before_relaxation": {"source": "a calculated one from the Materials Project", "space_group": "C2", "cell": {"a": 9.703, "b": 8.74, "c": 5.342, "beta": 109.24}, "sites": [["Na", "2a", 0, 0, 0], ["Li", "2b", 0, 0.5713, 0.5], ["Ga", "2a", 0, 0.3952, 0], ["Ga", "2b", 0, 0.196, 0.5], ["Si", "4c", 0.2059, 0.7034, 0.0024], ["Si", "4c", 0.2072, 0.8847, 0.5048], ["O", "4c", 0.1122, 0.3789, 0.3899], ["O", "4c", 0.1141, 0.2162, 0.8885], ["O", "4c", 0.135, 0.5357, 0.9269], ["O", "4c", 0.1401, 0.0544, 0.4455], ["O", "4c", 0.1449, 0.7963, 0.7173], ["O", "4c", 0.1462, 0.7893, 0.2214]]}}, "notes_on_the_results": {"notes": ["DFT reaches this structure both by itself and after a learned potential has taken the relaxation's first steps. No distortion of lower symmetry was looked for, except any that an order of spins or orbitals brings, so the crystal may be unstable against one.", "Through its 8 O, Na shares edges with 3 Ga and 4 Si, and corners with 2 Li and 4 Si. Through its 6 O, Li shares edges with 3 Ga and 2 Si, and corners with 2 Na and 4 Si. Through its 6 O, Ga1 shares edges with 1 Na, 2 Li and 2 Ga, and corners with 6 Si. Through its 6 O, Ga2 shares edges with 2 Na, 1 Li and 2 Ga, and corners with 6 Si. Through its 4 O, Si1 shares edges with 1 Na and 1 Li, and corners with 1 Na, 3 Ga and 2 Si (Si–O–Si 140 to 141°). Through its 4 O, Si2 shares an edge with 1 Na, and corners with 1 Na, 2 Li, 3 Ga and 2 Si (Si–O–Si 140 to 141°).", "The formation energy is relative to bcc Na, bcc Li, α-Ga, diamond Si and O₂ molecules.", "No moments survive from a start with parallel spins.", "The band gap is indirect, from a point near k = (0, 0.54, 0) to Γ. The least direct gap lies at Γ. Here k is in the reciprocal axes of the conventional cell."]}, "run_times": {"relaxation_and_ground_state": ["The learned potential PET-MAD, first guess at the structure, which DFT may not use (20 atoms): 26 s on 4 vCPUs (AMD EPYC).", "r²SCAN single point, 3 runs (20 atoms): from 19 s (48 k-points, spin-polarised) to 49 s (175 k-points) on 4 vCPUs (Intel Xeon), summing to 97 s.", "r²SCAN relaxation, 2 runs (20 atoms): 13 s (32 k-points, 6 steps) and 19 s (48 k-points, 5 steps) on 4 vCPUs (Intel Xeon 6975P-C).", "r²SCAN single point with band energies, 2 runs (20 atoms, 48 k-points): 9 s (bands at 15 k-points) and 22 s (bands at 106 k-points) on 4 vCPUs (AMD EPYC 9R45).", "Together these used 12 vCPU-minutes."]}}